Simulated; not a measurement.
{"formula": "SrSnGeO5", "space_group": "C2/c", "property": "refractive index and optical absorption", "method": {"name": "r²SCAN by independent particles, moved to HSE06's gap, without excitons, local fields, phonons or spin–orbit coupling", "program": "dft", "known_error": "In our tests on 54 crystals with direct gaps over 1.2 eV, it missed the refractive index measured below the gap by 3% on average, while Abbe numbers were about a quarter too high, and absorption near the edge was often only half the measured."}, "notes": ["The remaining notes are on the crystal's structure and ground state.", "The gap in r²SCAN is typically 20 to 30% too narrow, by our tests."], "structure": {"cell": {"a": 6.917, "b": 9.322, "c": 7.32, "beta": 113.36}, "sites": [["Sr", "4e", 0, 0.3351, 0.25], ["Sn", "4a", 0, 0, 0], ["Ge", "4e", 0, 0.6856, 0.25], ["O", "4e", 0, 0.0766, 0.25], ["O", "8f", 0.1045, 0.2074, 0.6125], ["O", "8f", 0.1844, 0.4318, 0.9203]], "relaxed_in": "r²SCAN", "starting_structure": "a calculated one from the Alexandria database"}, "values": {"refractive_index_at_long_wavelengths": 1.8, "electronic_permittivity": 3.26, "refractive_index_at_589_nm": 1.83, "refractive_index_at_589_nm_by_polarisation": {"at 6° from a": 1.81, "nearly perpendicular to the ab plane": 1.83, "along b": 1.85}, "birefringence_at_long_wavelengths": 0.037, "birefringence_at_589_nm": 0.038, "abbe_number": 44, "onset_of_direct_absorption_at_1_per_μm_eV": 4.83, "onset_above_band_gap_eV": 0.48, "onset_of_direct_absorption_at_10_per_μm_eV": 5.52, "direct_absorption_at_589_nm_per_μm": 0, "efficiency_of_an_ideal_solar_cell_0.5_μm_thick_by_direct_absorption_percent": 0.0}, "ground_state": {"method": "r²SCAN", "program": "dft", "energy_above_hull_meV_per_atom": 0, "magnetic_order": "none"}, "notes_on_the_results": {"notes": ["Every transition is moved up by 1.09 eV, which makes the least direct gap 4.42 eV, as in HSE06. The band gap in HSE06 is 4.35 eV, and without phonons nothing is absorbed between the two.", "The transition across r²SCAN's least direct gap, at Γ, is forbidden or nearly so: its Kane energy 2|p|²/m is under 0.01 eV. The first transition at that point whose mean Kane energy is 1 eV or more lies 0.36 eV higher.", "Direct absorption that is under 1 per μm, but can still matter in a thick piece, begins at the least direct gap of 4.42 eV.", "Some polarisation reaches 1 per μm at 4.78 eV, and at 5.04 eV all of them do, a spread of 0.26 eV. The first polarisation lies at 43° from a and the last at 17° from c, 87° apart.", "Up to 11 eV, the mean ε₂, smoothed, has a peak of 4.0 at 9.9 eV.", "The onsets share the error of HSE06's gap. In our tests on crystals other than halides to which it gave 4 to 6 eV, HSE06 missed 14 measured band gaps by 0.4 eV on average, nearly always too narrow, and 28 edges of absorption by as much, either way."]}, "run_times": {"this_property": ["HSE06 single point with band energies (16 atoms, 24 k-points, bands at 2 k-points): 16 s on 16 vCPUs (AMD EPYC).", "r²SCAN single point with independent-particle optics, 2 runs (16 atoms, 84 k-points): 28 s (1 k-point for the optics, 36 empty bands) and 4.9 min (58 empty bands) on 4 vCPUs (AMD EPYC).", "Together these used 26 vCPU-minutes."]}}